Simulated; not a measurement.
{"formula": "SrMg5Pt2", "space_group": "Immm", "property": "Bader charges", "method": {"name": "r²SCAN, with Bader's analysis of the density", "program": "our DFT code", "known_error": "In our tests on over 100 crystals, our DFT code's and VASP's mean charges of an element differed by 0.01 e in the median, and by about 0.3 e at most, in perchlorates, where our DFT code's match a calculation with all the electrons."}, "notes": ["A Bader charge is not an oxidation state: in a salt it's usually smaller, and in an alloy it also counts how the atoms share the space.", "Our own script averages the atoms' charges, and gives any maximum of the density on a bond between two like atoms of a non-metal or metalloid to those atoms.", "Electrons between the atoms, as in an electride, count as an atom's unless the density has a maximum there.", "The values leave out spin–orbit coupling."], "structure": {"cell": {"a": 4.322, "b": 8.112, "c": 10.32}, "sites": [["Sr", "2a", 0, 0, 0], ["Mg", "2d", 0.5, 0, 0.5], ["Mg", "8l", 0, 0.1828, 0.3306], ["Pt", "4j", 0.5, 0, 0.249]], "relaxed_in": "r²SCAN", "starting_structure": "a calculated one from the Alexandria database"}, "values": {"mean_charges_e": {"Sr": 1.38, "Mg": 1.27, "Pt": -3.87}, "mean_basin_volumes_Å3": {"Sr": 21.6, "Mg": 10.4, "Pt": 53.7}}, "ground_state": {"method": "r²SCAN", "program": "our DFT code", "energy_above_hull_meV_per_atom": 14, "magnetic_order": "none"}, "run_times": {"this_property": ["Our DFT code, r²SCAN single point with Bader charges (8 atoms, 540 k-points): 28 s on 4 vCPUs (AMD EPYC)."]}}